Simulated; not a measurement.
{"material": "amorphous Ti₄₉Nb₃₇Si₁₄ oxide", "family": "optical oxide films and glasses", "design": {"base": "Ti", "second": "Si", "second_percent": 14, "third": "Nb", "third_percent": 37, "fourth": null, "fourth_percent": 0}, "nominal_atomic_percent": {"Nb": 11.62, "O": 68.6, "Si": 4.4, "Ti": 15.38}, "method": "One cell of this glass, which learned potentials quenched from the melt and DFT then relaxed. One cell's values scatter about the glass's. Springs kept the hot anions from pairing. So fast a quench leaves more disorder than a real glass has, and the composition may really crystallise or unmix. VASP then calculated the cells in r²SCAN+rVV10 at one k-point, without spin. A cell counts as relaxed if no force is over 0.15 eV/Å. A learned potential proposes how the ions follow a strain or a field, and directions in which it slides are pinned. That can leave one cell's modulus a fifth too high. The moduli are Voigt's averages, an upper bound. Neighbours are counted within 1.32 times the cation's usual distance to its three nearest anions, and their means are over the cations. The mean bond length averages each kind of bond's median. The formation energy is from the elements' crystals and molecules, whose runs had their own cutoff and k-meshes, with no correction. The electrons' responses are plain r²SCAN's. The spectrum is of independent electrons on a finer mesh, with the empty bands raised by HSE06's shift. Tauc's line is fitted where α is 30,000 to 200,000 per cm, and no gap is given where it ends well below the cells' lowest transitions. The index is at 633 nm, from ε∞ in a finite field, with that spectrum's dispersion.", "check_against_measurements": {"summary": "Against measurements on dense films and bulk glasses of oxides and oxynitrides, this method's mean error, and its root-mean-square error in a change, were: density 1% low and 5% (45 cases); Young's modulus 18% low and 21% (29 cases); index 1% high and 3% (34 cases); dielectric constant κ 3% low and 37% (76 cases); Tauc gap 13% low and 23% (31 cases, and 1 with no value). Over amorphous materials of all sorts, they were 1% high and 2% for 50 bond lengths, and 1% high and 13% for 53 coordination numbers. No formation energy or thermal conductivity was compared.", "properties": {"density": {"bar": "met", "least_change_taken_as_resolved": "12%"}, "Young's modulus": {"bar": "missed, with an error in a change of 21% (23% among films), against a bar of 11% and 64% for predicting no change", "least_change_taken_as_resolved": "26%"}, "refractive index": {"bar": "missed, with an error in a change of 4.1% among films, against a bar of 3.5% and 19% for predicting no change", "least_change_taken_as_resolved": "7%"}, "dielectric constant κ": {"bar": "missed, with an error in a change of 37% (45% among films), against a bar of 15% and 90% for predicting no change", "least_change_taken_as_resolved": "57%"}, "Tauc gap": {"bar": "missed, with an error in a change of 23%, against a bar of 9% and 39% for predicting no change", "least_change_taken_as_resolved": "26%"}, "mean bond length": {"bar": "missed, with an error in a change of 2.7% among films, against a bar of 2% and 22% for predicting no change", "least_change_taken_as_resolved": "4%"}, "mean coordination number": {"bar": "missed, with an error in a change of 13% (15% among films), against a bar of 10% and 69% for predicting no change", "least_change_taken_as_resolved": "17%"}}}, "atoms_in_the_cell": {"Nb": 10, "O": 67, "Si": 5, "Ti": 16}, "density_g_per_cm3": 4.028, "youngs_modulus_gpa": 112.949, "mean_coordination": 5.452, "mean_bond_length_angstrom": 1.921, "formation_energy_ev_per_atom": -3.076, "bulk_modulus_gpa": 85.455, "shear_modulus_gpa": 44.13, "failures": [], "structure_from_the_learned_potential": {"cubic_cell_side_angstrom": 10.621, "positions_angstrom": {"Nb": [[8.217, 2.813, 5.867], [5.187, 7.742, 7.598], [10.273, 4.549, 3.983], [6.153, 7.317, 2.657], [9.816, 1.38, 3.026], [4.092, 10.251, 2.461], [3.556, 6.614, 10.071], [1.621, 7.086, 5.387], [7.071, 10.598, 7.506], [5.183, 4.048, 0.915]], "O": [[3.977, 6.347, 8.129], [5.94, 0.095, 5.924], [5.136, 5.739, 3.377], [0.789, 0.449, 5.767], [8.417, 5.807, 10.26], [5.944, 5.031, 6.02], [8.108, 9.574, 5.829], [3.245, 0.374, 4.149], [3.802, 3.52, 1.995], [5.051, 6.07, 0.809], [6.585, 2.439, 5.289], [5.457, 10.325, 1.085], [2.464, 6.319, 1.087], [1.203, 4.157, 2.877], [0.489, 5.013, 5.824], [8.712, 3.16, 10.491], [3.984, 9.156, 7.41], [0.845, 6.402, 3.787], [3.498, 4.512, 10.025], [5.404, 2.351, 0.1], [9.929, 2.734, 4.713], [1.62, 10.428, 8.317], [2.365, 7.957, 9.656], [3.042, 0.969, 1.432], [2.685, 2.114, 8.954], [4.094, 3.168, 4.613], [8.495, 4.659, 5.184], [1.115, 1.53, 3.269], [7.662, 3.565, 7.538], [7.472, 6.689, 3.937], [0.044, 5.237, 0.338], [2.057, 4.405, 7.839], [10.547, 10.048, 2.964], [0.915, 10.099, 0.347], [10.282, 7.49, 9.448], [10.187, 5.08, 8.327], [6.72, 6.34, 8.16], [3.139, 5.979, 5.411], [7.106, 7.403, 1.089], [8.872, 7.193, 6.413], [1.275, 2.441, 0.586], [8.377, 0.914, 4.127], [2.488, 8.656, 5.022], [4.591, 8.423, 2.697], [3.528, 1.294, 6.499], [6.13, 4.648, 9.784], [9.09, 0.858, 1.356], [7.045, 8.991, 3.252], [3.692, 0.063, 9.856], [1.248, 7.425, 7.257], [0.246, 7.836, 1.533], [4.6, 3.541, 7.838], [5.921, 7.553, 5.915], [5.414, 0.693, 8.235], [10.424, 1.142, 9.313], [5.166, 7.756, 9.746], [6.912, 4.276, 1.694], [7.44, 0.568, 9.531], [0.109, 2.736, 7.206], [0.033, 8.622, 5.129], [10.001, 9.469, 7.556], [5.512, 0.574, 3.502], [9.47, 5.572, 2.589], [2.229, 9.36, 2.519], [9.455, 3.189, 2.41], [8.673, 1.155, 7.048], [6.804, 8.926, 8.126]], "Si": [[9.442, 8.697, 6.198], [9.934, 5.934, 9.665], [0.544, 4.296, 7.301], [3.203, 3.618, 8.657], [0.798, 9.321, 1.75]], "Ti": [[0.89, 8.53, 8.601], [8.927, 1.416, 10.266], [6.599, 6.458, 10.134], [0.014, 0.891, 7.436], [4.582, 1.472, 5.061], [3.475, 0.227, 7.944], [6.154, 4.495, 7.895], [8.697, 4.436, 1.184], [1.967, 0.907, 10.339], [4.521, 4.926, 4.829], [2.119, 2.626, 2.124], [1.427, 10.12, 4.406], [7.447, 6.335, 5.64], [0.86, 6.16, 1.811], [7.023, 10.309, 4.364], [5.515, 0.652, 10.192]]}}, "structure_relaxed_by_dft": {"cubic_cell_side_angstrom": 10.622, "positions_angstrom": {"Nb": [[8.337, 2.85, 6.018], [5.172, 7.727, 7.588], [10.251, 4.542, 4.005], [6.086, 7.257, 2.642], [9.818, 1.369, 2.944], [4.096, 10.248, 2.457], [3.56, 6.596, 10.087], [1.646, 7.096, 5.386], [7.041, 10.607, 7.492], [5.175, 4.068, 0.947]], "O": [[3.973, 6.327, 8.123], [5.868, 0.029, 5.912], [5.087, 5.68, 3.378], [0.813, 0.469, 5.793], [8.406, 5.821, 10.229], [5.98, 5.004, 6.01], [8.111, 9.635, 5.838], [3.254, 0.356, 4.152], [3.816, 3.501, 2.032], [5.039, 6.102, 0.857], [6.756, 2.321, 5.407], [5.469, 10.348, 1.087], [2.481, 6.296, 1.1], [1.203, 4.14, 2.916], [0.503, 5.029, 5.804], [8.687, 3.188, 10.469], [3.968, 9.14, 7.427], [0.868, 6.419, 3.779], [3.464, 4.509, 10.031], [5.407, 2.382, 0.1], [9.867, 2.692, 4.668], [1.625, 10.409, 8.299], [2.369, 7.938, 9.661], [3.043, 0.961, 1.445], [2.681, 2.11, 8.966], [4.164, 3.133, 4.633], [8.544, 4.689, 5.255], [1.121, 1.487, 3.314], [7.68, 3.607, 7.657], [7.438, 6.628, 3.916], [0.013, 5.251, 0.35], [2.039, 4.355, 7.806], [10.537, 10.038, 2.917], [0.942, 10.081, 0.314], [10.273, 7.528, 9.455], [10.211, 5.129, 8.324], [6.718, 6.358, 8.141], [3.146, 5.967, 5.434], [7.102, 7.405, 1.105], [8.866, 7.239, 6.397], [1.282, 2.448, 0.656], [8.377, 0.773, 3.899], [2.506, 8.666, 5.009], [4.55, 8.386, 2.626], [3.486, 1.286, 6.504], [6.07, 4.716, 9.794], [9.198, 0.892, 1.218], [6.936, 8.917, 3.327], [3.694, 0.073, 9.865], [1.25, 7.437, 7.252], [0.265, 7.817, 1.51], [4.593, 3.55, 7.837], [5.904, 7.539, 5.897], [5.393, 0.728, 8.231], [10.534, 1.219, 9.308], [5.159, 7.748, 9.731], [6.915, 4.314, 1.69], [7.429, 0.585, 9.512], [10.562, 2.795, 7.14], [0.036, 8.662, 5.111], [10.02, 9.497, 7.548], [5.51, 0.598, 3.489], [9.475, 5.586, 2.623], [2.226, 9.365, 2.518], [9.453, 3.203, 2.364], [8.704, 1.125, 7.136], [6.791, 8.947, 8.124]], "Si": [[9.444, 8.738, 6.185], [9.931, 5.968, 9.665], [0.519, 4.306, 7.285], [3.193, 3.614, 8.657], [0.804, 9.309, 1.725]], "Ti": [[0.911, 8.537, 8.609], [8.951, 1.465, 10.165], [6.605, 6.491, 10.145], [0.035, 0.868, 7.441], [4.574, 1.413, 5.08], [3.474, 0.217, 7.949], [6.145, 4.521, 7.908], [8.709, 4.451, 1.177], [1.973, 0.932, 10.368], [4.527, 4.895, 4.865], [2.131, 2.615, 2.196], [1.411, 10.127, 4.395], [7.448, 6.345, 5.632], [0.876, 6.152, 1.835], [6.991, 10.294, 4.353], [5.525, 0.679, 10.195]]}}, "run_times": ["melt and quench on the learned potential PET-MAD-S 1.6 (with VASP's single points, to correct its pressure), 6 runs (98 to 102 atoms): 7,149 to 8,272 s each on 4 vCPUs (AMD EPYC).", "r²SCAN+rVV10 relaxation in VASP, 6 runs (98 to 102 atoms): 333 to 7,093 s each on 16 vCPUs (AMD EPYC, Intel Xeon).", "r²SCAN response to a field in VASP, 4 runs (99 to 102 atoms): 1,188 to 4,047 s each on 16 vCPUs (AMD EPYC, Intel Xeon).", "r²SCAN+rVV10 force constants in VASP, 4 runs (99 to 102 atoms): 608 to 1,056 s each on 16 vCPUs (AMD EPYC, Intel Xeon).", "r²SCAN+rVV10 elastic constants in VASP, 6 runs (98 to 102 atoms): 1,178 to 2,481 s each on 16 vCPUs (AMD EPYC).", "HSE06 levels in VASP, 4 runs (99 to 102 atoms): 295 to 364 s each on 16 vCPUs (AMD EPYC).", "r²SCAN optical spectrum in VASP, 4 runs (99 to 102 atoms): 792 to 1,002 s each on 16 vCPUs (AMD EPYC, Intel Xeon).", "r²SCAN response to a field in VASP (again, by damped steps, as the Born charges had missed their sum rule) (102 atoms): 2,618 s on 16 vCPUs (Intel Xeon)."]}